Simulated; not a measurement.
{"formula": "Sc2Ge2O7", "space_group": "Fd-3m", "property": "Raman spectrum", "method": {"name": "harmonic modes at Γ, from force constants, Born charges and Raman tensors by perturbation theory in r²SCAN, with Placzek's formula for a powder's areas at 532 nm and 300 K, off resonance", "program": "The DFT code, with our own scripts for the modes, their symmetries and their areas", "known_error": "In our tests on 40 insulators, half of 110 measured Raman lines were met within 1.4%, and nine in ten within 7%; none of those crystals had an imaginary mode at Γ."}, "notes": ["Strongest means of largest area. Widths aren't calculated, and a narrow line may stand taller.", "Only a few kinds of bond are examined in naming a mode's motion, so it may also stretch others.", "The remaining notes are on the crystal's structure and ground state.", "The gap in r²SCAN is typically 20 to 30% too narrow, by our tests."], "caution": "Some of these results are doubtful; see the notes after them.", "values": {"lines_allowed_by_symmetry": 6, "strongest_line_cm-1": null, "strongest_line_percent_of_area": null, "strongest_line_efficiency_1e-9_per_cm_per_sr": null, "total_efficiency_1e-9_per_cm_per_sr": null, "lines": [{"frequency_cm-1": 335, "symmetry": "T2g", "area_percent_of_strongest": null, "kinetic_energy_and_motion": "O 100%"}, {"frequency_cm-1": 388, "symmetry": "Eg", "area_percent_of_strongest": null, "kinetic_energy_and_motion": "O 100%"}, {"frequency_cm-1": 464, "symmetry": "T2g", "area_percent_of_strongest": null, "kinetic_energy_and_motion": "O 100%"}, {"frequency_cm-1": 570, "symmetry": "A1g", "area_percent_of_strongest": null, "kinetic_energy_and_motion": "O 100%"}, {"frequency_cm-1": 590, "symmetry": "T2g", "area_percent_of_strongest": null, "kinetic_energy_and_motion": "O 100%"}, {"frequency_cm-1": 841, "symmetry": "T2g", "area_percent_of_strongest": null, "kinetic_energy_and_motion": "O 100%; stretches Ge–O"}], "optical_modes_by_where_symmetry_allows_them": {"Raman": "A1g + Eg + 4T2g", "infrared": "7T1u", "neither Raman nor infrared": "3A2u + 3Eu + 2T1g + 4T2u"}, "mean_electronic_permittivity": 4.4}, "structure": {"origin_choice": 2, "cell": {"a": 9.607}, "sites": [["Sc", "16c", 0, 0, 0], ["Ge", "16d", 0.5, 0.5, 0.5], ["O", "8a", 0.125, 0.125, 0.125], ["O", "48f", 0.4181, 0.125, 0.125]], "relaxed_in": "r²SCAN", "starting_structure": "a calculated one from the Materials Project"}, "ground_state": {"method": "r²SCAN", "program": "dft", "energy_above_hull_meV_per_atom": 0, "magnetic_order": "none"}, "notes_on_the_results": {"notes": ["By the unsettled areas, the line of largest area, at 464 cm⁻¹ and of symmetry T2g, has an efficiency of 79.0 × 10⁻⁹ per cm and steradian, and 42% of the area of all the lines. Together, they have 187 × 10⁻⁹ per cm and steradian.", "The line at 335 cm⁻¹ is 79% as strong as the strongest, so the calculation's error could make them change places.", "No strongest line or area counts as a value, since the structure is unstable as calculated.", "For the three strongest lines by the unsettled areas, the sites with at least 15% of the kinetic energy are: O1 (52%) and O2 (48%) in the T2g line at 464 cm⁻¹; O2 (98%) in the T2g line at 335 cm⁻¹; O2 (53%) and O1 (47%) in the T2g line at 590 cm⁻¹. An element's sites are numbered in the structure's order.", "An imaginary frequency means that in r²SCAN the crystal would distort along that vibration. Moving the atoms along the vibration at 23i cm⁻¹ would lower the space group to I-42d, R32 or Ima2, or further, depending on how its components are combined.", "An imaginary mode, T2u at 23i cm⁻¹, isn't Raman-active, and so isn't among the lines.", "Its harmonic spectrum, by frozen waves, has a mode of 23i cm⁻¹ at Γ, so the crystal may distort at 0 K, and all of this is for the undistorted structure."]}, "run_times": {"this_property": ["r²SCAN DFPT Γ-point phonons, permittivity and Born charges with their ground state (22 atoms, 4×4×4 k-mesh, further k-points of its own for the field's response): 1.7 min on 4 vCPUs (AMD EPYC 9R45).", "r²SCAN DFPT Raman tensors and χ⁽²⁾ with their ground state (22 atoms, 3×3×3 k-mesh, further k-points of its own for the field's response): 61 s on 16 vCPUs (Intel Xeon).", "Together these used 23 vCPU-minutes."]}}